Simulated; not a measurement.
{"formula": "CeZn11", "space_group": "I4_1/amd", "property": "core-level shift in X-ray photoemission", "of": {"line": "Zn 2p", "reference": "zinc, in space group 194"}, "method": {"name": "r²SCAN without spin–orbit coupling, with a core electron lifted to the Fermi level on one atom in a supercell of 48 atoms, and the valence electrons relaxed (ΔSCF). Our own script subtracts the reference crystal's result", "program": "VASP 6.6.1", "known_error": "Our only tests on magnets were ten lines of Fe, Co, Ni, NiO, Co₃Sn₂S₂, CuBi₂O₄ and VN (to which r²SCAN gives moments), of which divalent Cu's lay 1.5 eV below the measured one, and the others from 0.7 below to 0.4 above, while in ionic oxides without moments most lines were about 1 eV too high."}, "notes": ["The f states of Ce are treated as ordinary bands, without spin–orbit coupling or a correction for their correlation. If they lie at the Fermi level, both the hole's screening and the energy, which is counted from there, are less sure than usual.", "The sites of Zn are numbered as the structure lists them, and a value without a site is the mean over its atoms.", "A positive shift is a higher binding energy than the reference's. The initial-state part is from the level's depth in the ground state, and the screening part is positive where the hole is screened less well than in the reference. Satellites, vibrations and surfaces are left out.", "The level's depth is from the crystal's own cell, and the screening part from two runs of the supercell with the same settings, with the hole and without. There the hole's atom is a species of its own, and the others may have softer PAW files.", "The reference was calculated at its measured structure.", "The remaining notes are on the crystal's structure and ground state.", "r²SCAN leaves the 4f electron of trivalent Ce at the Fermi level, which can make an insulator a metal. A partly filled 4f shell has several states in r²SCAN, and a calculation can end in one that is up to 0.1 eV per atom above the lowest.", "r²SCAN can give a metal moments that are too large, or that the real one lacks, and can choose the wrong order."], "caution": "The crystal's structure or ground state is in some doubt; see the notes after the results.", "values": {"binding_energy_from_the_fermi_level_eV": 1021.96, "binding_energy_shift_eV": 0.16, "initial_state_part_eV": 0.21, "screening_part_eV": -0.06, "binding_energy_from_the_fermi_level_by_site_eV": {"Zn1": 1021.91, "Zn2": 1022.04, "Zn3": 1021.94}, "binding_energy_shift_by_site_eV": {"Zn1": 0.11, "Zn2": 0.24, "Zn3": 0.14}, "initial_state_part_by_site_eV": {"Zn1": 0.03, "Zn2": 0.34, "Zn3": 0.2}, "screening_part_by_site_eV": {"Zn1": 0.08, "Zn2": -0.1, "Zn3": -0.06}, "counted_from": "the Fermi level", "reference_counted_from": "the Fermi level"}, "structure": {"origin_choice": 2, "cell": {"a": 10.504, "c": 6.777}, "sites": [["Ce", "4a", 0, 0.75, 0.125], ["Zn", "4b", 0, 0.25, 0.375], ["Zn", "8d", 0, 0, 0.5], ["Zn", "32i", 0.1223, 0.0445, 0.1786]], "relaxed_in": "r²SCAN", "starting_structure": "a measured one from the Crystallography Open Database"}, "ground_state": {"method": "r²SCAN", "program": "our DFT code", "energy_above_hull_meV_per_atom": 0, "magnetic_order": "antiferromagnetic"}, "notes_on_the_results": {"notes": ["The spins were started in the crystal's antiferromagnetic order. The reference, zinc, is calculated with no moments allowed, so any shift includes what the moments themselves do.", "The remaining notes are on the crystal's structure and ground state.", "Learned potentials relaxed some other structures of this formula and put them higher, and DFT didn't calculate them, so one may still be lower."]}, "run_times": {"this_property": ["VASP, r²SCAN ground state with its core levels, 2 runs: 24 s (2 atoms, 8,750 k-points) and 3.2 h (48 atoms, 128 k-points, spin-polarised) on 16 vCPUs (AMD EPYC).", "VASP, r²SCAN ΔSCF core-level binding energy from a ground state and a core-hole run, 4 runs: from 4.3 min (36 atoms, 4×4×4 k-mesh) to 3.9 h (48 atoms, 36 k-points, spin-polarised) on 16 vCPUs, summing to 10 h.", "Together these used 218 vCPU-hours.", "Its runs, timed or not, include those on its reference."]}}